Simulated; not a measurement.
{"molecule": "HfCpCl2", "what": "How dichloro(cyclopentadienyl)hafnium ionises, takes up an electron and breaks into ions, in the gas", "formula": "C5H5Cl2Hf", "ligands": {"Cp": "cyclopentadienyl"}, "about": "Each species is calculated as one molecule in vacuum, in its lowest form found. Molecules are chosen to fill series, and some have never been made.", "series": ["The ions of MCpCl2, in the gas", "The ions of HfCl2X, in the gas", "The ions of HfCpX2, in the gas", "The ions of HfCpₙCl2, in the gas", "The ions of HfCp₃₋ₙClₙ, in the gas", "The ions of HfCpClₙ, in the gas", "Ions by the loss of Cp from MCpCl2, in the gas", "Ions by the loss of X from HfCl2X, in the gas", "Ions by the loss of Cp from HfCpX2, in the gas", "Ions by the loss of Cp from HfCpClₙ, in the gas", "Ions by the loss of Cl from MCpCl2, in the gas", "Ions by the loss of Cl from HfCl2X, in the gas", "Ions by the loss of X from HfCpX2, in the gas", "Ions by the loss of Cl from HfCpₙCl2, in the gas", "Ions by the loss of Cl from HfCp₃₋ₙClₙ, in the gas", "Ions by the loss of Cl from HfCpClₙ, in the gas"], "method": {"program": "PySCF 2.15.1, with density fitting. Our own code converges most of its orbitals, by direct minimisation, moves the atoms, and does some of its sums in a faster order.", "structures": "Relaxed in ωB97X-D3(BJ) and def2-TZVP (def2-SVP on C and H past 12 atoms), with core potentials beyond Kr, and with diffuse s and p functions for an anion. Differences of its forces gave the harmonic vibrations. Hirshfeld's charges and spins rest on spherical, spin-restricted Hartree–Fock atoms in their ground configurations, with fractional fillings.", "search": "A neutral's shapes, conformers and spins were searched with the learned potential OrbMol-v2, and then with DFT. Each ion was relaxed in its likely spins, first in def2-SVP, from the neutral's structure, from forms that the potential proposed and, with up to 8 atoms, from stretched and bent ones. It's the lowest form that any start reached, even if its bonds changed. Other isomers weren't searched for, and may lie lower.", "energies": "Differences of single points on those structures, with all electrons and scalar relativity (X2C), in x2c-TZVPPall with diffuse s, p and d functions (on H, x2c-TZVPall with a diffuse s). Each electronic state is the lowest found in ωB97X-D3(BJ), and the other methods start from it. Open shells are unrestricted, and so is a singlet where that was found to lower it. The main method is ωB97M-V, whose VV10 term is added after convergence, and B2GP-PLYP is a double hybrid. Each species has the spin that is lowest in ωB97M-V, unless all three other functionals put another lower. PBE0, and r²SCAN more so, tend to spread a hole or an extra electron too widely, which makes such ions too stable. An anion counts only if it holds its electron, in ωB97M-V and at its own structure, since the energy of one that doesn't depends on the basis.", "CCSD(T)": "On BHandHLYP's determinant of the same state, in x2c-QZVPPall with diffuse s to f functions (on H, x2c-TZVPPall with diffuse s and p). The empty orbitals are cut to the natural ones with fillings over about 10⁻⁴, and MP2 adds the rest. The valence is correlated, with the outer core of groups 1 to 12 and the filled d shell of groups 13 and 14. It isn't extrapolated to a complete basis.", "shared_terms": "Every method's value includes the same spin–orbit shift, from two-component X2C with Boettger's screening, in a split-valence basis, with 30% exact and 70% non-collinear Slater exchange, whose spin part is scaled where a transition metal's spin would otherwise change. In tests that scaling itself lowered a state by up to 0.14 eV (2% of an ionisation energy), and which states had it isn't recorded. The shift can also miss much of a degenerate level's lowering, which matters most in small radicals of heavy metals. Adiabatic values and thresholds are for 0 K, with the same unscaled zero-point energies. Vertical ones have none. An affinity is positive where the anion lies below the neutral.", "neutrals_whose_search_was_refined_in_PBE0-D3(BJ)_in_dft": ["HfCpCl2", "HfCl2", "Cp"]}, "checks_against_measurements": ["On 24 measured vertical ionisation energies of transition metals' compounds (d⁰ and d¹⁰ halides and oxides, metallocenes and two carbonyls), ωB97M-V is off by a mean of 0.22 eV (2.3%), which passes the limit of 5% that was set beforehand, as do its trends. It had no case like this one, so this counts as unchecked.", "On 23 measured adiabatic ionisation energies of transition metals' compounds (small oxides, carbonyls, Cp compounds and three monofluorides), ωB97M-V is off by a mean of 0.22 eV (2.9%), which passes the limit of 5% that was set beforehand, as do its trends. It had no case like this one, so this counts as unchecked.", "On 36 measured adiabatic electron affinities of transition metals' compounds (mostly oxides and carbonyls, with only two halides), ωB97M-V is off by a mean of 0.20 eV (9.8%), which passes the limit of 12% that was set beforehand, as do its trends. It had no case like this one, so this counts as unchecked.", "On 14 measured vertical detachment energies (two thirds of them of metal halides' closed-shell anions), ωB97M-V is off by a mean of 0.13 eV (2.7%), but that is too few to judge. It gave no value for 1 more. Its mean signed error is -2.0%, and its largest is 0.22 eV. Its differences between related molecules are 17% off, and 5 of the 5 that are clearly not zero have the right sign. The other methods' mean errors are PBE0-D3(BJ) 11.1% on 14, r²SCAN-D4 15.0% on 14, B2GP-PLYP-D3(BJ) 5.4% on 14, CCSD(T) 1.2% on 14.", "On 16 measured thresholds of dissociative ionisation (of halomethanes, three hydrides and three carbonyls), ωB97M-V is off by a mean of 0.25 eV (2.1%), which passes the limit of 3% that was set beforehand, as do its trends. It had no case like this one, so this counts as unchecked.", "Vertical affinities and the other thresholds have no check of their own."], "check_of_the_search": "120 of these molecules, of up to 25 atoms, were drawn at random and calculated again from other starts, with twice the search. Of 63 main-group ones, 59 kept their ionisation energies and adiabatic affinity within 0.05 eV (about 0.5% of an ionisation energy), and in 1 a value changed by over 0.2 eV or only one search found the ion. Of 57 with a transition metal, 54 kept their ionisation energies and adiabatic affinity within 0.05 eV (about 0.5% of an ionisation energy), and in none a value changed by over 0.2 eV or only one search found the ion.", "check_in_a_second_code": "Psi4 1.11 repeated ωB97M-V's single points for 56 small molecules drawn at random, from its own first guess and with no search for the electronic state. Of 99 adiabatic ionisation energies and affinities, 88 agree within 0.02 eV (about 0.2% of an ionisation energy, or 1% of an affinity), and 9 differ by over 0.1 eV. In 8 of those Psi4's total energies are the higher, as they would be if it stopped in a higher state. The median difference is 0.3 meV. ", "doubts": ["Some of these results are doubtful; see the notes after them."], "ionisation": {"vertical_ionisation_energy": {"eV": {"ωB97M-V": 6.82, "PBE0-D3(BJ)": 6.85, "r²SCAN-D4": 6.92, "B2GP-PLYP-D3(BJ)": 6.79, "CCSD(T)": 6.84}, "agreement": "They agree on its sign, and span 0.13 eV (2% of ωB97M-V's).", "of_which_eV": {"spin–orbit": 0.01}}, "adiabatic_ionisation_energy": {"eV": {"ωB97M-V": 6.72, "PBE0-D3(BJ)": 6.74, "r²SCAN-D4": 6.81, "B2GP-PLYP-D3(BJ)": 6.71, "CCSD(T)": 6.77}, "agreement": "They agree on its sign, and span 0.10 eV (1% of ωB97M-V's).", "of_which_eV": {"zero-point": 0.01, "spin–orbit": 0.0}}, "the_ion's_relaxation_from_the_neutral's_structure_in_ωB97M-V_eV": -0.1, "the_orbital_that_is_emptied_in_ωB97M-V": {"percent_on": {"Hf 5d": 67, "Hf 6s": 22, "C 2p": 5, "beyond the free atoms' filled and partly filled shells": 6}, "rms_radius_Å": 1.6, "without_that_electron_it_is_a": "singlet"}}, "attachment": {"vertical_electron_affinity": {"eV": {"ωB97M-V": 0.6, "PBE0-D3(BJ)": 0.55, "r²SCAN-D4": 0.53, "B2GP-PLYP-D3(BJ)": 0.67, "CCSD(T)": 0.74}, "agreement": "They agree on its sign, and span 0.21 eV (35% of ωB97M-V's).", "of_which_eV": {"spin–orbit": 0.02}}, "adiabatic_electron_affinity": {"eV": {"ωB97M-V": 0.72, "PBE0-D3(BJ)": 0.68, "r²SCAN-D4": 0.66, "B2GP-PLYP-D3(BJ)": 0.78, "CCSD(T)": 0.85}, "agreement": "They agree on its sign, and span 0.19 eV (26% of ωB97M-V's).", "of_which_eV": {"zero-point": 0.07, "spin–orbit": 0.03}}, "anion's_vertical_detachment_energy": {"eV": {"ωB97M-V": 0.86, "PBE0-D3(BJ)": 0.81, "r²SCAN-D4": 0.79, "B2GP-PLYP-D3(BJ)": 0.92, "CCSD(T)": 0.98}, "agreement": "They agree on its sign, and span 0.19 eV (22% of ωB97M-V's).", "of_which_eV": {"spin–orbit": 0.02}}, "the_ion's_relaxation_from_the_neutral's_structure_in_ωB97M-V_eV": -0.05, "the_extra_electron's_orbital_in_the_relaxed_anion_in_ωB97M-V": {"percent_on": {"Hf 5d": 57, "Hf 6s": 22, "C 2p": 15, "beyond the free atoms' filled and partly filled shells": 5}, "rms_radius_Å": 2.0, "without_that_electron_it_is_a": "doublet"}}, "breaking": {"a_threshold_is": "The least energy that an electron has to bring, for two parts at rest in their lowest forms. An ion can appear later than that, since no barrier or rate of breaking is calculated, and attachment happens only at the molecule's resonances, which aren't calculated either. A negative threshold means that the step gives out energy. To break a bond into neutrals or an ion pair, an electron usually has to excite the molecule first, which can take several eV more than the energy given. Only the breaks that are listed were calculated, and another, such as one within a ligand or the loss of H2 or HX, may need less.", "breaks": [{"parts": [{"species": "HfCl2", "name": "hafnium dichloride", "spins": {"HfCl2": "singlet", "HfCl2⁺": "doublet", "HfCl2⁻": "doublet"}, "in_ωB97M-V_eV": {"adiabatic ionisation energy": 7.66, "adiabatic electron affinity": 1.25}}, {"species": "Cp", "name": "cyclopentadienyl radical", "spins": {"Cp": "doublet", "Cp⁺": "triplet", "Cp⁻": "singlet"}, "in_ωB97M-V_eV": {"adiabatic ionisation energy": 8.32, "adiabatic electron affinity": 1.78}}], "thresholds": [{"bond dissociation energy at 0 K": "HfCpCl2 → HfCl2 + Cp", "eV": {"ωB97M-V": 4.54, "PBE0-D3(BJ)": 4.69, "r²SCAN-D4": 4.69, "B2GP-PLYP-D3(BJ)": 4.8, "CCSD(T)": 4.63}, "agreement": "They agree on its sign, and span 0.26 eV (6% of ωB97M-V's).", "of_which_eV": {"zero-point": -0.18, "spin–orbit": 0.0}}, {"dissociative ionisation": "e⁻ + HfCpCl2 → HfCl2⁺ + Cp + 2 e⁻", "eV": {"ωB97M-V": 12.21, "PBE0-D3(BJ)": 12.09, "r²SCAN-D4": 12.03, "B2GP-PLYP-D3(BJ)": 12.27, "CCSD(T)": 12.25}, "agreement": "They agree on its sign, and span 0.24 eV (2% of ωB97M-V's).", "of_which_eV": {"zero-point": -0.17, "spin–orbit": 0.04}, "dissociation_energy_of_HfCpCl2⁺_into_these_in_ωB97M-V_eV": 5.48}, {"dissociative ionisation": "e⁻ + HfCpCl2 → HfCl2 + Cp⁺ + 2 e⁻", "eV": {"ωB97M-V": 12.86, "PBE0-D3(BJ)": 12.93, "r²SCAN-D4": 12.89, "B2GP-PLYP-D3(BJ)": 12.99, "CCSD(T)": 13.02}, "agreement": "They agree on its sign, and span 0.16 eV (1% of ωB97M-V's).", "of_which_eV": {"zero-point": -0.11, "spin–orbit": 0.0}, "dissociation_energy_of_HfCpCl2⁺_into_these_in_ωB97M-V_eV": 6.14}, {"dissociative attachment": "e⁻ + HfCpCl2 → HfCl2⁻ + Cp", "eV": {"ωB97M-V": 3.29, "PBE0-D3(BJ)": 3.41, "r²SCAN-D4": 3.45, "B2GP-PLYP-D3(BJ)": 3.45, "CCSD(T)": 3.29}, "agreement": "They agree on its sign, and span 0.16 eV (5% of ωB97M-V's).", "of_which_eV": {"zero-point": -0.19, "spin–orbit": -0.05}, "dissociation_energy_of_HfCpCl2⁻_into_these_in_ωB97M-V_eV": 4.01}, {"dissociative attachment": "e⁻ + HfCpCl2 → HfCl2 + Cp⁻", "eV": {"ωB97M-V": 2.76, "PBE0-D3(BJ)": 2.95, "r²SCAN-D4": 3.0, "B2GP-PLYP-D3(BJ)": 2.96, "CCSD(T)": 2.82}, "agreement": "They agree on its sign, and span 0.24 eV (9% of ωB97M-V's).", "of_which_eV": {"zero-point": -0.18, "spin–orbit": 0.0}, "dissociation_energy_of_HfCpCl2⁻_into_these_in_ωB97M-V_eV": 3.48}, {"ion pair": "e⁻ + HfCpCl2 → HfCl2⁺ + Cp⁻ + e⁻", "eV": {"ωB97M-V": 10.42, "PBE0-D3(BJ)": 10.36, "r²SCAN-D4": 10.35, "B2GP-PLYP-D3(BJ)": 10.43, "CCSD(T)": 10.43}, "agreement": "They agree on its sign, and span 0.08 eV (1% of ωB97M-V's).", "of_which_eV": {"zero-point": -0.17, "spin–orbit": 0.04}}]}, {"parts": [{"species": "HfCpCl", "name": "chloro(cyclopentadienyl)hafnium", "spins": {"HfCpCl": "singlet", "HfCpCl⁺": "doublet", "HfCpCl⁻": "doublet"}, "in_ωB97M-V_eV": {"adiabatic ionisation energy": 6.56, "adiabatic electron affinity": 0.61}}, {"species": "Cl", "name": "chlorine atom", "spins": {"Cl": "doublet", "Cl⁺": "triplet", "Cl⁻": "singlet"}, "in_ωB97M-V_eV": {"adiabatic ionisation energy": 12.99, "adiabatic electron affinity": 3.59}}], "thresholds": [{"bond dissociation energy at 0 K": "HfCpCl2 → HfCpCl + Cl", "eV": {"ωB97M-V": 5.17, "PBE0-D3(BJ)": 5.24, "r²SCAN-D4": 5.37, "B2GP-PLYP-D3(BJ)": 5.29, "CCSD(T)": 5.21}, "agreement": "They agree on its sign, and span 0.20 eV (4% of ωB97M-V's).", "of_which_eV": {"zero-point": -0.06, "spin–orbit": -0.11}}, {"dissociative ionisation": "e⁻ + HfCpCl2 → HfCpCl⁺ + Cl + 2 e⁻", "eV": {"ωB97M-V": 11.74, "PBE0-D3(BJ)": 11.67, "r²SCAN-D4": 11.81, "B2GP-PLYP-D3(BJ)": 11.75, "CCSD(T)": 11.77}, "agreement": "They agree on its sign, and span 0.14 eV (1% of ωB97M-V's).", "of_which_eV": {"zero-point": -0.03, "spin–orbit": -0.06}, "dissociation_energy_of_HfCpCl2⁺_into_these_in_ωB97M-V_eV": 5.01}, {"dissociative ionisation": "e⁻ + HfCpCl2 → HfCpCl + Cl⁺ + 2 e⁻", "eV": {"ωB97M-V": 18.16, "PBE0-D3(BJ)": 18.22, "r²SCAN-D4": 18.4, "B2GP-PLYP-D3(BJ)": 18.18, "CCSD(T)": 18.11}, "agreement": "They agree on its sign, and span 0.29 eV (2% of ωB97M-V's).", "of_which_eV": {"zero-point": -0.06, "spin–orbit": -0.08}, "dissociation_energy_of_HfCpCl2⁺_into_these_in_ωB97M-V_eV": 11.44}, {"dissociative attachment": "e⁻ + HfCpCl2 → HfCpCl⁻ + Cl", "eV": {"ωB97M-V": 4.56, "PBE0-D3(BJ)": 4.62, "r²SCAN-D4": 4.68, "B2GP-PLYP-D3(BJ)": 4.57, "CCSD(T)": 4.42}, "agreement": "They agree on its sign, and span 0.26 eV (6% of ωB97M-V's).", "of_which_eV": {"zero-point": -0.1, "spin–orbit": -0.1}, "dissociation_energy_of_HfCpCl2⁻_into_these_in_ωB97M-V_eV": 5.28}, {"dissociative attachment": "e⁻ + HfCpCl2 → HfCpCl + Cl⁻", "eV": {"ωB97M-V": 1.59, "PBE0-D3(BJ)": 1.72, "r²SCAN-D4": 1.8, "B2GP-PLYP-D3(BJ)": 1.78, "CCSD(T)": 1.69}, "agreement": "They agree on its sign, and span 0.21 eV (13% of ωB97M-V's).", "of_which_eV": {"zero-point": -0.06, "spin–orbit": -0.07}, "dissociation_energy_of_HfCpCl2⁻_into_these_in_ωB97M-V_eV": 2.31}, {"ion pair": "e⁻ + HfCpCl2 → HfCpCl⁺ + Cl⁻ + e⁻", "eV": {"ωB97M-V": 8.15, "PBE0-D3(BJ)": 8.15, "r²SCAN-D4": 8.24, "B2GP-PLYP-D3(BJ)": 8.24, "CCSD(T)": 8.24}, "agreement": "They agree on its sign, and span 0.09 eV (1% of ωB97M-V's).", "of_which_eV": {"zero-point": -0.03, "spin–orbit": -0.02}}]}], "notes": ["In ωB97M-V the lowest dissociative ionisation here is e⁻ + HfCpCl2 → HfCpCl⁺ + Cl + 2 e⁻, at 11.74 eV. It's the lowest in the other methods too.", "In ωB97M-V the lowest dissociative attachment here is e⁻ + HfCpCl2 → HfCpCl + Cl⁻, at 1.59 eV. It's the lowest in the other methods too."]}, "structures": [{"species": "HfCpCl2", "spin": "doublet", "⟨S²⟩_in_ωB97M-V": 0.75, "in_ωB97X-D3(BJ)": {"parts": [{"part": "Hf", "count": 1, "Hirshfeld_charge_e": 0.46, "Hirshfeld_spin": 0.84}, {"part": "Cp", "count": 1, "distances_Å": {"Hf–C": [2.435, 2.444, 2.445, 2.491, 2.491]}, "Hirshfeld_charge_e": 0.01, "Hirshfeld_spin": 0.13}, {"part": "Cl", "count": 2, "distances_Å": {"Hf–Cl": 2.359}, "Hirshfeld_charge_e": -0.24, "Hirshfeld_spin": 0.01}], "angles_degrees": {"Cl–Hf–Cl": [116], "Cl–Hf–Cp": [120, 124]}, "zero_point_energy_eV": 2.37, "atoms_Å": "Hf 0.000 0.000 0.000; C 0.220 1.053 -2.195; C -0.559 1.964 -1.427; C -1.784 1.340 -1.107; C -1.783 0.034 -1.673; C -0.551 -0.131 -2.368; H 1.207 1.248 -2.614; H -0.244 2.956 -1.102; H -2.578 1.769 -0.494; H -2.598 -0.688 -1.623; H -0.236 -1.027 -2.904; Cl -0.057 1.170 2.047; Cl 1.083 -2.092 0.039"}}, {"species": "HfCpCl2⁺", "spin": "singlet", "spins_relaxed": ["singlet", "triplet"], "starts_relaxed": {"by the learned potential": 44, "by DFT": 4}, "in_ωB97X-D3(BJ)": {"parts": [{"part": "Hf", "count": 1, "Hirshfeld_charge_e": 0.88}, {"part": "Cp", "count": 1, "distances_Å": {"Hf–C": [2.421, 2.425, 2.427, 2.447, 2.448]}, "Hirshfeld_charge_e": 0.33}, {"part": "Cl", "count": 2, "distances_Å": {"Hf–Cl": 2.297}, "Hirshfeld_charge_e": -0.1}], "angles_degrees": {"Cl–Hf–Cl": [116], "Cl–Hf–Cp": [121]}, "zero_point_energy_eV": 2.384, "atoms_Å": "Hf 0.000 0.000 0.000; C -0.352 1.967 -1.379; C 0.822 2.223 -0.609; C 1.806 1.279 -0.992; C 1.251 0.453 -2.022; C -0.072 0.896 -2.277; H -1.288 2.529 -1.326; H 0.934 2.988 0.162; H 2.813 1.201 -0.578; H 1.762 -0.364 -2.537; H -0.763 0.466 -3.004; Cl 0.666 0.169 2.192; Cl -1.003 -1.979 -0.595"}}, {"species": "HfCpCl2⁻", "spin": "singlet", "spins_relaxed": ["singlet", "triplet"], "electronic_energies_of_other_low_spins_over_this_one_eV": {"triplet": {"ωB97M-V": 0.17, "PBE0-D3(BJ)": 0.01, "r²SCAN-D4": -0.02, "B2GP-PLYP-D3(BJ)": 0.24}}, "starts_relaxed": {"by the learned potential": 44, "by DFT": 4}, "in_ωB97X-D3(BJ)": {"parts": [{"part": "Hf", "count": 1, "Hirshfeld_charge_e": 0.18}, {"part": "Cp", "count": 1, "distances_Å": {"Hf–C": [2.319, 2.376, 2.385, 2.542, 2.546]}, "Hirshfeld_charge_e": -0.49}, {"part": "Cl", "count": 1, "distances_Å": {"Hf–Cl": 2.43}, "Hirshfeld_charge_e": -0.34}, {"part": "Cl", "count": 1, "distances_Å": {"Hf–Cl": 2.42}, "Hirshfeld_charge_e": -0.34}], "angles_degrees": {"Cl–Hf–Cl": [116], "Cl–Hf–Cp": [116, 128]}, "zero_point_energy_eV": 2.301, "atoms_Å": "Hf 0.000 0.000 0.000; C 2.091 1.291 0.650; C 2.332 0.293 -0.349; C 2.080 -0.980 0.299; C 1.573 -0.737 1.634; C 1.639 0.680 1.825; H 2.137 2.369 0.482; H 2.828 0.458 -1.304; H 2.180 -1.959 -0.171; H 1.391 -1.474 2.414; H 1.282 1.209 2.711; Cl -1.447 1.912 0.394; Cl -0.974 -1.799 -1.293"}}], "notes_on_the_results": {"doubts": ["The methods disagree on the spin of HfCpCl2⁻: the triplet is lower in r²SCAN-D4, by up to 0.02 eV. The relaxed HfCpCl2⁻ is taken as the singlet in every method.", "In the reference determinant of CCSD(T), HfCl2 is a mixture of spins (⟨S²⟩ is 0.51, against 0.00 for a pure singlet), which makes CCSD(T) and B2GP-PLYP-D3(BJ) less sure.", "The methods disagree on the spin of HfCpCl: the triplet is lower in r²SCAN-D4, by up to 0.03 eV. The relaxed HfCpCl is taken as the singlet in every method.", "In ωB97M-V, HfCpCl is a mixture of spins (⟨S²⟩ is 0.45, against 0.00 for a pure singlet), and no energy is corrected for that."]}, "run_times": ["ωB97X-D3(BJ) relaxations of a neutral species, with its vibrations, and its single points in four functionals and with spin–orbit coupling, and its ions at that structure, its Hartree–Fock orbitals and its dipole in small fields, in PySCF, 2 runs (12 to 13 atoms): 1,388 to 2,394 s each on 8 vCPUs (AMD EPYC).", "CCSD(T) in a quadruple-zeta basis, in PySCF, 6 runs (13 atoms): 769 to 8,350 s each on 32 vCPUs (AMD EPYC, Intel Xeon).", "search over the ions' shapes, conformers and spins, with the learned potential OrbMol-v2, 4 runs (3 to 13 atoms): 21 to 139 s each on 4 vCPUs (AMD EPYC).", "ωB97X-D3(BJ) relaxations of a cation, with its vibrations, and its single points in four functionals and with spin–orbit coupling, in PySCF, 2 runs (12 to 13 atoms): 983 to 2,828 s each on 8 vCPUs (AMD EPYC).", "ωB97X-D3(BJ) relaxations of an anion, with its vibrations, and its single points in four functionals and with spin–orbit coupling, in PySCF, 2 runs (12 to 13 atoms): 1,070 to 4,432 s each on 8 vCPUs (AMD EPYC).", "ωB97X-D3(BJ) relaxations of a neutral species, with its vibrations, and its single points in four functionals and with spin–orbit coupling, and its ions at that structure, its Hartree–Fock orbitals and its dipole in small fields, in PySCF, 3 runs (1 to 10 atoms): 20 to 519 s each on 4 vCPUs (AMD EPYC).", "CCSD(T) in a quadruple-zeta basis, in PySCF, 6 runs (3 to 10 atoms): 145 to 742 s each on 8 vCPUs (AMD EPYC, Intel Xeon).", "ωB97X-D3(BJ) relaxations of a cation, with its vibrations, and its single points in four functionals and with spin–orbit coupling, in PySCF, 3 runs (1 to 10 atoms): 14 to 537 s each on 4 vCPUs (AMD EPYC).", "ωB97X-D3(BJ) relaxations of an anion, with its vibrations, and its single points in four functionals and with spin–orbit coupling, in PySCF, 3 runs (1 to 10 atoms): 13 to 441 s each on 4 vCPUs (AMD EPYC).", "search over shapes, conformers and spins, with the learned potential OrbMol-v2 (12 atoms): 53 s on 4 vCPUs (AMD EPYC).", "CCSD(T) in a quadruple-zeta basis, in PySCF, 6 runs (12 atoms): 3,294 to 4,463 s each on 16 vCPUs (AMD EPYC).", "CCSD(T) in a quadruple-zeta basis, in PySCF, 3 runs (1 atoms): 6 to 10 s each on 4 vCPUs (AMD EPYC)."]}